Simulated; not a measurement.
{"formula": "Co5Rh2", "space_group": "C2/c", "property": "orbital make-up of the electronic states", "method": {"name": "r²SCAN, with Löwdin's projections of the states", "program": "our DFT code", "known_error": "In our tests on 61 crystals, our DFT code and VASP agreed within 0.05 eV on a centre and 1 point on a share nine times in ten, but another choice of orbitals often changes a share by 10 to 60% of itself, and typically moves a centre by 0.1 eV, or by 0.3 for an early metal's d and 0.7 for a metal's p."}, "notes": ["Our DFT code projects the states on free atoms' orbitals, made orthogonal by Löwdin's method, and our own script averages over energy, so counts and shares are approximate.", "A shell's centre is the mean energy of the middle 80% of its filled states, over all its element's atoms, and its marks are the means around their 10% and 90% points. Its count includes its share of the bonds, so a formally empty shell has one too.", "Energies are from the Fermi level, and states are counted down to −12 eV. A shell may have gaps between its marks, so its centre is a mean and needn't be a level. Weight in a distant band can pull a mark far out, and the centre too.", "Densities of states are of both spins, and are converged to about 5%, except beside narrow peaks and in dips. Those at the Fermi level are averaged over about 0.1 eV, so beside a steep edge they take in its tail.", "The rest of the states lies in shells that aren't named, such as most elements' outer s, or in no orbital, as between the atoms. Most metals' empty p shells aren't projected on, so their neighbours' counts and shares take in part of that weight.", "The remaining notes are on the crystal's structure and ground state.", "r²SCAN puts the magnetic metals Cr, Fe and Co too low in energy beside many of their compounds, so one that has been made can seem unstable, most of all where that element is among its competing phases.", "r²SCAN can give a metal moments that are too large, or that the real one lacks, and can choose the wrong order."], "caution": "The crystal's structure or ground state is in some doubt; see the notes after the results.", "values": {"filled_shells": {"Co 3d": {"electrons_per_atom": 7.7, "centre_eV": -2.7, "lower_mark_eV": -4.9, "upper_mark_eV": -0.7}, "Rh 4d": {"electrons_per_atom": 8.4, "centre_eV": -3.09, "lower_mark_eV": -5.4, "upper_mark_eV": -0.8}}, "states_at_the_fermi_level_per_eV_per_atom": 0.81, "mean_states_per_eV_per_atom_in_ranges_from_the_fermi_level": {"−1.5 to 0 eV": 1.4, "−0.3 to 0 eV": 0.85, "0 to 0.3 eV": 0.76, "0 to 1.5 eV": 1.09}, "shares_at_the_fermi_level_percent": {"Co 3d": 73, "Rh 4d": 16, "the rest": 11}, "states_at_the_fermi_level_per_eV_per_atom_of_its_element": {"Co 3d": 0.83, "Rh 4d": 0.45}}, "structure": {"cell": {"a": 11.326, "b": 4.406, "c": 6.643, "beta": 94.48}, "sites": [["Co", "4e", 0, 0.1681, 0.25], ["Co", "8f", 0.1506, 0.1667, 0.9635], ["Co", "8f", 0.2132, 0.3238, 0.3171], ["Rh", "8f", 0.0749, 0.3232, 0.6055]], "relaxed_in": "r²SCAN", "starting_structure": "a calculated one from the Alexandria database"}, "ground_state": {"method": "r²SCAN", "program": "our DFT code", "energy_above_hull_meV_per_atom": 35, "magnetic_order": "ferromagnetic"}, "notes_on_the_results": {"notes": ["Within 1.5 eV of the Fermi level the density of states, per eV and atom and averaged over about 0.1 eV, is highest (1.82) at +1.35 eV. Within 1.5 eV of the Fermi level it is lowest (0.75) at +0.15 eV.", "The remaining notes are on the crystal's structure and ground state.", "The ground state leaves out spin–orbit coupling, which is strong on Rh, and can change or remove the moments, and with them the order and any gap."]}, "run_times": {"this_property": ["Our DFT code, r²SCAN single point with density of states (14 atoms, 486 k-points, 2,560-point k-mesh for the density of states, spin-polarised): 2.2 min on 16 vCPUs (AMD EPYC)."]}}